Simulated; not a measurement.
{"formula": "La2Y3Si4", "space_group": "P2_1/c", "property": "surface energy and work function", "of": {"face": "(0 1 0)", "termination": "LaY, with Si at 0.45 Å beneath it as cut"}, "method": {"name": "r²SCAN on a slab", "program": "dft", "known_error": "In our r²SCAN tests on four faces of Fe and Ni, work functions were 0.25 to 1.0 eV too low, and Fe's mean surface energy matched measurement; other magnets' are untested."}, "notes": ["The slab was started in the crystal's magnetic order, and no other was tried at the face.", "The surface stress is rough: in our test on one face of a metal, it went from 0.8 to 1.9 N/m with the mesh and the thickness.", "The cut breaks 10.5 La–Si (3.15 to 3.24 Å), 10.5 Y–Si (2.94 to 3.15 Å), 7.0 La–Y (3.66 to 3.85 Å), 3.5 La–La (3.98 Å) and 3.5 Y–Y (3.42 Å) bonds per nm², for the two new faces together.", "The slab is bare and stoichiometric. A learned potential (PET-OMat) chose its cut and starting positions, from which r²SCAN relaxed it. A reconstruction may have been missed, and no other thickness was tried."], "caution": "The crystal's structure or ground state is in some doubt; see the notes after the results.", "values": {"surface_energy_J_per_m2": 1.25, "work_function_eV": 2.6, "tensile_surface_stress_averaged_over_directions_N_per_m": 1.0, "outer_atoms_move_out_from_slab_middle_A": {"La": -0.22, "Y": -0.12}}, "structure": {"cell": {"a": 7.834, "b": 7.899, "c": 7.604, "beta": 106.78}, "sites": [["La", "4e", 0.302, 0.1761, 0.4176], ["Y", "2a", 0, 0, 0], ["Y", "4e", 0.2542, 0.6791, 0.2448], ["Si", "4e", 0.0054, 0.1201, 0.6255], ["Si", "4e", 0.4215, 0.5306, 0.6185]], "relaxed_in": "r²SCAN", "starting_structure": "a calculated one from the Alexandria database", "slab": {"atoms": 36, "thickness_A": 15.8, "surface_cell": {"a": 7.6, "b": 7.83, "gamma": 106.8}}}, "ground_state": {"method": "r²SCAN", "program": "dft", "energy_above_hull_meV_per_atom": 0, "magnetic_order": "ferromagnetic", "kind_of_order_is_decided_in_this_method": false}, "notes_on_the_results": {"notes": ["The remaining notes are on the crystal's structure and ground state.", "The magnetic order is undecided, since the lowest states are too close to rank with confidence. DFT often gives a metal weak moments that the real one lacks, so this one's may not be real."]}, "run_times": {"this_property": ["The learned potential PET-OMat, first guess at the structure, which DFT may not use (18 atoms): 8 s on 4 vCPUs (Intel Xeon).", "The learned potential PET-OMat, screening and relaxations of candidate slabs, 3 runs (at most 96 atoms): from 49 s (1 face) to 2.8 min (15 faces) on 16 vCPUs, summing to 4.8 min.", "r²SCAN relaxation in a fixed cell, 5 runs (spin-polarised, cell with vacuum, 5 steps): from 2.0 min (36 atoms, 25 k-points) to 7.7 min (72 atoms, 15 k-points) on 16 vCPUs, summing to 23 min.", "r²SCAN single point, 8 runs (spin-polarised): from 1.8 min (18 atoms, 441 k-points) to 7.8 min (72 atoms, 28 k-points, cell with vacuum) on 16 vCPUs (AMD EPYC), summing to 31 min.", "Together these used 15 vCPU-hours.", "These runs were for 4 cuts of its faces together."]}}